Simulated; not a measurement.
{"formula": "Rb3NpV2Se6", "space_group": "C2/m", "property": "Mössbauer parameters", "of": {"nucleus": "237Np"}, "method": {"name": "r²SCAN+rVV10", "program": "dft", "known_error": "In our tests its isomer shifts missed 6 measured ones by 6 mm/s on average, of a range of 92."}, "notes": ["The parameters are for atoms at rest. They are calculated with harder PAW data than usual. Velocities are for the γ ray of 59.54 keV. The coupling is eQVzz, for the ground level's tabulated quadrupole moment Q of +3886 mb (Stone, IAEA, INDC(NDS)-0833, 2021).", "The isomer shift is against NpAl₂, from the density at the nucleus by a straight line that is fitted to the measured shifts of 6 sites. So few sites, of which only one is in a metal, make the known error itself unsure. The one of Np(VI) was missed by 16 mm/s when it was left out of the fit. We haven't compared this nucleus's calculated couplings with measured ones.", "Spin–orbit coupling is left out, which can move the gradients at and beside Np. In our tests it moved some heavy elements' by next to nothing, and Bi's in Bi₂Se₃ by over half.", "The gradients are those of the magnetic state, whose order, uneven filling of the orbitals or slight distortion can give a site a gradient or an asymmetry that the structure's symmetry forbids.", "The remaining notes are on the crystal's structure and ground state.", "A partly filled 5f shell has several states in r²SCAN, and a calculation can end in one that is up to 0.1 eV per atom above the lowest, with another gap and another ranking of the magnetic orders.", "The ground state's moments on neptunium are the spins alone, without the orbital moments that spin–orbit coupling brings. The real moments on neptunium, and their order, may be quite different, or they may vanish.", "Without a U, r²SCAN+rVV10 can turn an insulating sulfide or selenide with moments into a metal, as r²SCAN did GaV₄S₈ in our tests, though most such metals had no gap in HSE06 either.", "r²SCAN+rVV10 can give a metal moments that are too large, or that the real one lacks, and can choose the wrong order."], "caution": "The crystal's structure or ground state is in some doubt; see the notes after the results.", "values": {"sites": {"Np": {"isomer_shift_mm_per_s": 2, "quadrupole_coupling_mm_per_s": null}}}, "structure": {"cell": {"a": 6.902, "b": 11.954, "c": 8.141, "beta": 106.49}, "sites": [["Rb", "2a", 0, 0, 0], ["Rb", "4g", 0, 0.3377, 0], ["Np", "2d", 0, 0.5, 0.5], ["V", "4h", 0, 0.167, 0.5], ["Se", "4i", 0.2076, 0, 0.6828], ["Se", "8j", 0.2384, 0.3234, 0.6849]], "relaxed_in": "r²SCAN+rVV10", "starting_structure": "a calculated one from the Alexandria database"}, "ground_state": {"method": "r²SCAN+rVV10", "program": "dft", "energy_above_hull_meV_per_atom": 34, "magnetic_order": "ferromagnetic", "kind_of_order_is_decided_in_this_method": false}, "notes_on_the_results": {"notes": ["At Np the calculation gives a quadrupole coupling eQVzz of +29.10 mm/s, from Vzz = +14.9 at 60° to its shortest bond (to Se) and η = 0.07, with Vzz in 10²¹ V/m².", "No quadrupole coupling is given as a value, since the f shell may be partly filled, and this calculation can't be relied on for which of its orbitals are filled.", "No hyperfine field is given, since at Np it usually comes mostly from the 5f electrons' orbital moment, which needs spin–orbit coupling.", "The remaining notes are on the crystal's structure and ground state.", "The magnetic order is undecided, since the states that were compared may fill their orbitals differently.", "The ground state's Fermi level lies about 0.1 eV below a gap of about 0.6 eV, with 1 hole between them for every 12 atoms. r²SCAN puts the filled 5f levels of neptunium too high and the empty ones too low, which can close a gap, and then makes its magnetic order unreliable."]}, "run_times": {"this_property": ["r²SCAN+rVV10 single point with electric field gradients, 2 runs (12 atoms, spin-polarised, 800 eV cutoff): 3.3 min (294 k-points) and 4.9 min (567 k-points) on 16 vCPUs (AMD EPYC)."]}}